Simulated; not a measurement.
{"formula": "Rb2PtCl4", "space_group": "P4/mmm", "property": "spin–orbit splittings at the band edges", "method": {"name": "r²SCAN with spin–orbit coupling", "program": "dft", "known_error": "In our tests on 11 semiconductors with no atom heavier than tellurium, r²SCAN's split-off energies were typically 5% under the measured ones (in Carrier and Wei, arXiv:cond-mat/0403409), while its gaps are usually too narrow, and its spin splittings have had only one test against measurement (Sakano et al., arXiv:1205.3005)."}, "notes": ["The bands, and so the gap, were made self-consistent with spin–orbit coupling, with no atom moved.", "The crystal has an inversion, which with time reversal keeps every level twofold, so no band's spins are split.", "The remaining notes are on the crystal's structure and ground state.", "In our tests on compounds of Rh, Ir, Pd, Pt or Au with oxygen or a halogen, the gap in r²SCAN+rVV10 was typically 30 to 50% narrower than HSE06's, which may itself be too wide.", "With spin–orbit coupling a gap in r²SCAN+rVV10 is usually too narrow, so it needn't be nearer the real one than the gap without."], "caution": "Some of these results are doubtful; see the notes after them.", "values": {"r²SCAN_gap_without_the_coupling_eV": 2.26, "r²SCAN_gap_with_the_coupling_eV": 1.98, "valence_top_at": "M", "conduction_bottom_at": "M", "valence_spin_splitting_meV": 0, "valence_spin_splitting_coefficient_α_eV_Å": 0, "conduction_spin_splitting_meV": 0, "conduction_spin_splitting_coefficient_α_eV_Å": 0}, "structure": {"cell": {"a": 7.11, "c": 4.317}, "sites": [["Rb", "2e", 0, 0.5, 0.5], ["Pt", "1a", 0, 0, 0], ["Cl", "4j", 0.2302, 0.2302, 0]], "relaxed_in": "r²SCAN+rVV10", "starting_structure": "a calculated one, made by putting other elements into a structure from the Materials Project or the Crystallography Open Database and relaxing it with the learned potential PET-OMat"}, "ground_state": {"method": "r²SCAN+rVV10", "program": "dft", "energy_above_hull_meV_per_atom": 28, "magnetic_order": "none"}, "notes_on_the_results": {"notes": ["Without the coupling, the valence edge at X has three levels within 418 meV. With it, the second pair of levels there lies 294 meV lower than the first, and the third 852 meV lower. The closest fit to one threefold level has a split-off energy of 623 meV. That doesn't count as a value, since levels so far apart may be unrelated, and fit by chance.", "Without the coupling, the conduction edge isn't a threefold level that lies clear of the other bands, so it gets no split-off energy."]}, "run_times": {"this_property": ["r²SCAN single point, 2 runs (7 atoms): 7 s (48 k-points) and 10 s (180 k-points) on 4 vCPUs (Intel Xeon).", "r²SCAN single point with band energies, 2 runs (7 atoms, 48 k-points): 7 s (bands at 7 k-points) and 18 s (bands at 48 k-points) on 4 vCPUs (Intel Xeon).", "r²SCAN+SOC single point with band energies (7 atoms, 48 k-points, with a search for the band edges over many further k-points): 12 s on 16 vCPUs (Intel Xeon).", "Together these used 6.0 vCPU-minutes."]}}